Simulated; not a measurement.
{"formula": "NdAlO3", "space_group": "R-3c", "property": "elastic stiffness", "method": {"name": "r²SCAN, from the stresses under strains of about 1% with the atoms relaxed, at 0 K", "program": "our DFT code", "known_error": "In our tests of r²SCAN on semiconductors and insulators without moments, the bulk modulus was typically 6% from the measured one (167 crystals), and the shear modulus 4%, mostly too high (57)."}, "notes": ["The constants are the independent ones, in Voigt's notation, with x along a and y in the plane of a and b.", "The first three moduli are a polycrystal's, as Hill's means of Reuss's and Voigt's bounds, and they give the sound speeds and the Debye temperature. The hydrostatic bulk modulus is a single crystal's, in the limit of zero pressure. The minimum conductivity is Cahill's estimate of what vibrations alone would carry in the same solid fully disordered, at high temperature, and isn't the crystal's.", "An elastically stable crystal can still have unstable vibrations.", "With 4f held in the core, any softening from those electrons' order or their response to a strain is left out. In our tests on 19 such crystals of trivalent lanthanides, eight of them elements, the bulk modulus was typically 4% from the measured one.", "The remaining notes are on the crystal's structure and ground state.", "Nd is calculated as trivalent, with its 4f electrons held in the core, so their moment and levels are left out. Its PAW file is pslibrary's, regenerated with an added f projector that was set by agreement with VASP.", "The gap in r²SCAN is usually too narrow, but the 4f levels that are left out, above all Pr's and Tb's, can really lie inside a wide gap, and make the real one narrower still."], "values": {"bulk_modulus_GPa": 207, "shear_modulus_GPa": 128, "young_modulus_GPa": 318, "poisson_ratio": 0.24, "elastically_stable": true, "elastic_constants_GPa": {"C11": 383, "C12": 138, "C13": 99.9, "C33": 426, "C44": 129, "C14": 35.2}, "density_g_per_cm3": 6.86, "hydrostatic_bulk_modulus_GPa": 207, "bulk_modulus_bounds_GPa": [207, 207], "shear_modulus_bounds_GPa": [123, 133], "universal_anisotropy_index": 0.42, "bulk_over_shear_modulus": 1.62, "young_moduli_along_x_y_z_GPa": [305, 305, 387], "linear_compressibilities_along_x_y_z_per_TPa": [1.61, 1.61, 1.59], "longitudinal_sound_speed_km_per_s": 7.42, "transverse_sound_speed_km_per_s": 4.31, "mean_sound_speed_km_per_s": 4.79, "debye_temperature_K": 648, "minimum_lattice_thermal_conductivity_W_per_m_K": 1.8}, "measured": ["Measured: density 6.89 g/cm³ (perovskite, from unit-cell volume).", "Measured: density 7030 kg/m³."], "structure": {"cell": {"a": 5.335, "c": 12.914}, "sites": [["Nd", "6a", 0, 0, 0.25], ["Al", "6b", 0, 0, 0], ["O", "18e", 0.4514, 0, 0.25]], "relaxed_in": "r²SCAN", "starting_structure": "a calculated one from the Materials Project"}, "ground_state": {"method": "r²SCAN", "program": "our DFT code", "energy_above_hull_meV_per_atom": 0, "magnetic_order_without_4f_moments": "none"}, "run_times": {"this_property": ["Our DFT code, r²SCAN relaxation in a fixed cell for the elastic constants, 4 runs (10 atoms, 6×6×6 k-mesh): from 11 s (5 steps) to 18 s (7 steps) on 16 vCPUs (AMD EPYC), summing to 58 s.", "Our DFT code, r²SCAN relaxation in a fixed cell for the elastic constants (10 atoms, 6×6×6 k-mesh, 1 step): 8 s on 4 vCPUs (AMD EPYC).", "Together these used 16 vCPU-minutes."]}}